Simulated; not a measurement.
{"formula": "CsAuBr3", "space_group": "I4/mmm", "property": "Seebeck coefficient against doping and temperature", "of": {"carriers": "electrons"}, "method": {"name": "Boltzmann equation at a constant relaxation time, on r²SCAN's bands with spin–orbit coupling and without rVV10", "program": "The DFT code and BoltzTraP2 26.3.1", "known_error": "In our tests on 18 doped crystals with gaps under 1 eV in r²SCAN, it missed 76 measured coefficients by 24 μV/K in the median, and nine in ten by under 100."}, "notes": ["BoltzTraP2 interpolated the bands from 341 k-points that symmetry leaves distinct, and misses further points near the edges by about 1 meV.", "Each mass is that of one parabolic band with as many electrons and the same conductivity or Seebeck coefficient. Those are of the electrons alone, and count the undoped crystal's own among them.", "While one sign of carrier conducts, the coefficient depends on how the relaxation time changes with energy, and not on its length. The second set of values has scattering in proportion to the density of states, which in doped crystals missed measurements by more, nearly always falling short, and sometimes had the wrong sign.", "The highest power factor is sought among the dopings of 10¹⁷ to 10²¹ per cm³ that give the coefficient the carriers' own sign, and leave the Fermi level within 0.5 eV of the gap.", "Doping only moves the Fermi level in the static crystal's bands, which is crude at 10²¹ per cm³. Phonon drag and polarons are left out, and whether the crystal can be so doped or so heated isn't calculated."], "caution": "Some of these results are doubtful; see the notes after them.", "values": {"net_doping_per_cm3": [1e+18, 1e+19, 1e+20, 1e+21], "seebeck_coefficient_microvolt_per_K": {"300 K": [-494, -296, -107, -16], "600 K": [-163, -340, -166, -35], "900 K": [-30, -152, -199, -53]}, "seebeck_coefficient_with_scattering_by_density_of_states_microvolt_per_K": {"300 K": [-475, -278, -91, 11], "600 K": [-96, -312, -140, 11], "900 K": [-28, -132, -166, -2]}, "seebeck_coefficient_by_axis_microvolt_per_K": {"a": {"300 K": [-494, -296, -107, -16], "600 K": [-176, -341, -166, -34], "900 K": [-41, -160, -199, -52]}, "c": {"300 K": [-487, -336, -202, -79], "600 K": [533, 272, -310, -147], "900 K": [396, 399, -166, -176]}}, "conductivity_over_relaxation_time_1e18_per_ohm_m_s": {"300 K": [0.16, 1.6, 14, 67], "600 K": [0.4, 1.4, 12, 64], "900 K": [2.1, 2.4, 11, 61]}, "conductivity_over_relaxation_time_by_axis_1e18_per_ohm_m_s": {"a": {"300 K": [0.24, 2.4, 22, 99], "600 K": [0.59, 2.1, 19, 96], "900 K": [3.1, 3.6, 16, 90]}, "c": {"300 K": [0.00012, 0.0012, 0.013, 0.94], "600 K": [0.022, 0.0064, 0.027, 1.1], "900 K": [0.17, 0.11, 0.064, 1.3]}}, "undoped_seebeck_coefficient_microvolt_per_K": {"300 K": -32, "600 K": -21, "900 K": -14}, "undoped_seebeck_coefficient_with_scattering_by_density_of_states_microvolt_per_K": {"300 K": 233, "600 K": 36, "900 K": -15}, "undoped_seebeck_coefficient_by_axis_microvolt_per_K": {"a": {"300 K": -56, "600 K": -36, "900 K": -25}, "c": {"300 K": 844, "600 K": 515, "900 K": 395}}, "undoped_conductivity_over_relaxation_time_1e18_per_ohm_m_s": {"300 K": 0.0032, "600 K": 0.37, "900 K": 2.1}, "undoped_conductivity_over_relaxation_time_by_axis_1e18_per_ohm_m_s": {"a": {"300 K": 0.0047, "600 K": 0.54, "900 K": 3.1}, "c": {"300 K": 0.00026, "600 K": 0.031, "900 K": 0.18}}, "undoped_carriers_of_each_sign_per_cm3": {"300 K": 1e+16, "600 K": 1.4e+18, "900 K": 9.9e+18}, "fermi_level_above_the_conduction_band_bottom_eV": {"300 K": [-0.1, -0.03, 0.05, 0.34], "600 K": [-0.2, -0.11, 0.03, 0.33], "900 K": [-0.21, -0.18, -0.02, 0.31]}, "conductivity_mass_in_electron_masses": {"300 K": [0.17, 0.18, 0.2, 0.42], "600 K": [0.21, 0.21, 0.23, 0.44], "900 K": [0.25, 0.25, 0.27, 0.46]}, "seebeck_mass_in_electron_masses": {"300 K": [1.0, 0.99, 0.84, 0.55], "600 K": [0.83, 0.82, 0.76, 0.59], "900 K": [0.76, 0.75, 0.73, 0.6]}, "highest_power_factor_over_relaxation_time_1e10_W_per_m_K2_s": {"300 K": 20, "600 K": 34, "900 K": 45}, "doping_at_that_power_factor_per_cm3": {"300 K": 4e+19, "600 K": 9e+19, "900 K": 2e+20}, "seebeck_coefficient_at_that_power_factor_microvolt_per_K": {"300 K": -173, "600 K": -175, "900 K": -169}, "gap_of_these_bands_eV": 0.41}, "structure": {"cell": {"a": 7.677, "c": 11.26}, "sites": [["Cs", "4d", 0, 0.5, 0.25], ["Au", "2a", 0, 0, 0], ["Au", "2b", 0, 0, 0.5], ["Br", "4e", 0, 0, 0.2174], ["Br", "8h", 0.2704, 0.2704, 0]], "relaxed_in": "r²SCAN+rVV10", "starting_structure": "a calculated one from the Materials Project"}, "ground_state": {"method": "r²SCAN+rVV10", "program": "dft", "energy_above_hull_meV_per_atom": 0, "magnetic_order": "none"}, "notes_on_the_results": {"notes": ["The undoped crystal's own electrons and holes change the coefficient by 10 μV/K or more up to 10¹⁹ per cm³ at 600 K and up to 10¹⁹ at 900 K, and the second set's often at heavier doping and lower temperature too. Those values hang on the gap, and on giving electrons and holes the same relaxation time. r²SCAN usually makes a gap too narrow. HSE06 gives these bands a gap of 0.72 eV.", "The bands have a gap of 0.41 eV, against a gap of 0.42 eV without spin–orbit coupling.", "Within 0.3 eV of their bottom, the conduction bands have minima at the zone-boundary point k = (0.5, 0, 0.5) (2 valleys). Here k is in the reciprocal axes of the conventional cell. Valleys with a barrier of under 15 meV between them count as one.", "The undoped values hang on the gap, and the coefficient above all on the assumption that electrons and holes have the same relaxation time. At 300 and 600 K the two sets disagree even in its sign, so the bands alone don't settle it. At 300 K they hold only for a perfect crystal, since a real one's defects can outnumber so few carriers.", "The values without an axis are for grains of all orientations side by side. It can conduct under 5% as well along c as it does at best, so the coefficient there is of little use, and a few carriers of the other sign can set it.", "The remaining notes are on the crystal's structure and ground state.", "In r²SCAN+rVV10, a gap as narrow as this crystal's is often half the real one, or less."]}, "run_times": {"this_property": ["r²SCAN single point, 2 runs (10 atoms): 5 s (3×3×3 k-mesh) and 8 s (5×5×5 k-mesh) on 4 vCPUs (AMD EPYC).", "r²SCAN single point with band energies, 4 runs (10 atoms, 75 k-points): from 7 s (bands at 11 k-points) to 13 s (bands at 60 k-points) on 4 vCPUs (AMD EPYC), summing to 41 s.", "r²SCAN+SOC single point with band energies, 4 runs (10 atoms, 75 k-points): from 13 s (bands at 18 k-points) to 50 s (bands at 163 k-points) on 16 vCPUs (AMD EPYC), summing to 2.1 min.", "BoltzTraP2, band interpolation and Boltzmann transport (10 atoms, 5 bands, 341 irreducible k-points): 5 s on 4 vCPUs (AMD EPYC).", "BoltzTraP2, band interpolation and search for valleys (10 atoms, 5 bands, 341 irreducible k-points): 7 s on 4 vCPUs (AMD EPYC).", "Together these used 38 vCPU-minutes."]}}